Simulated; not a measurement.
{"formula": "V4O3F9", "space_group": "P1", "property": "altermagnetism and spin splitting", "method": {"name": "r²SCAN+U (U = 1 eV on V)", "program": "dft", "known_error": "Its classing of a given order agreed with a second analysis for all 137 antiferromagnets in our tests, so it is as sure as the calculated order and structure."}, "notes": ["The remaining notes are on the crystal's structure and ground state.", "In our tests on five chlorides and bromides, the gap in r²SCAN with a U was up to 1.5 eV too narrow. We have tested no fluoride, whose gap may be several eV too narrow.", "r²SCAN+U can choose the wrong magnetic order, or give one to a crystal that really has none."], "values": {"is_altermagnet": false, "largest_spin_moment_within_a_sphere_μB": 1.37}, "structure": {"cell": {"a": 5.103, "b": 5.292, "c": 17.147, "alpha": 89.13, "beta": 81.73, "gamma": 61.19}, "sites": [["V", "1a", 0, 0, 0], ["V", "1a", 0.0013, 0.4831, 0.5015], ["V", "1a", 0.2232, 0.834, 0.6259], ["V", "1a", 0.2271, 0.3562, 0.1253], ["V", "1a", 0.4476, 0.2574, 0.7469], ["V", "1a", 0.4573, 0.7129, 0.2498], ["V", "1a", 0.69, 0.6351, 0.8768], ["V", "1a", 0.6938, 0.1159, 0.3787], ["O", "1a", 0.1254, 0.1857, 0.0428], ["O", "1a", 0.1312, 0.6708, 0.5423], ["O", "1a", 0.2676, 0.5295, 0.6916], ["O", "1a", 0.329, 0.817, 0.9144], ["O", "1a", 0.3285, 0.5278, 0.2086], ["O", "1a", 0.3334, 0.2973, 0.4172], ["F", "1a", 0.1448, 0.3963, 0.8384], ["F", "1a", 0.1459, 0.891, 0.3391], ["F", "1a", 0.1965, 0.1523, 0.5656], ["F", "1a", 0.2048, 0.6576, 0.0595], ["F", "1a", 0.2467, 0.0586, 0.1929], ["F", "1a", 0.2992, 0.0112, 0.7164], ["F", "1a", 0.6441, 0.6268, 0.5853], ["F", "1a", 0.6448, 0.1261, 0.0835], ["F", "1a", 0.6513, 0.9365, 0.289], ["F", "1a", 0.661, 0.4381, 0.7877], ["F", "1a", 0.7002, 0.9257, 0.8099], ["F", "1a", 0.7083, 0.4141, 0.3141], ["F", "1a", 0.7578, 0.292, 0.9345], ["F", "1a", 0.7642, 0.7692, 0.4336], ["F", "1a", 0.7981, 0.0541, 0.6647], ["F", "1a", 0.8076, 0.5863, 0.1659], ["F", "1a", 0.8261, 0.7684, 0.9578], ["F", "1a", 0.8287, 0.2487, 0.4613]], "relaxed_in": "r²SCAN+U (U = 1 eV on V)", "starting_structure": "a calculated one from the Materials Project"}, "ground_state": {"method": "r²SCAN+U", "program": "dft", "energy_above_hull_meV_per_atom": 1, "magnetic_order": "antiferromagnetic"}, "notes_on_the_results": {"notes": ["In the calculated order, spins are parallel out to 3.53 Å, and opposed in all of the V6–V8 pairs at 3.63 Å and in all of the V2–V8 pairs at 3.71 Å. An element's sites are numbered as they come in the structure. The real crystal's pattern can be another.", "It isn't an altermagnet, since a translation takes one spin's atoms to the other's, which makes the two spins' bands the same at every k-point. None of the orders that were searched is one."]}}